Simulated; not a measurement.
{"formula": "SeF4", "space_group": "P2_12_12_1", "property": "band gap", "method": {"name": "HSE06, without phonons or spin–orbit coupling, but for the values that name the coupling", "program": "dft", "known_error": "In our tests on crystals of molecules or rare-gas atoms, HSE06's gap was 2 to 4.6 eV narrower than our G₀W₀'s and 3.8 narrower than one measured band gap, though 0.3 above one edge of absorption."}, "notes": ["HSE06's band edges were sought on its k-mesh, at points where the ground state's bands lie at or near their edges, and where its own levels pointed to a narrower gap. So a place that symmetry doesn't fix is usually taken from those bands, and is only rough.", "Coordinates of k are in the reciprocal axes of the conventional cell."], "structure": {"cell": {"a": 4.683, "b": 5.396, "c": 11.505}, "sites": [["Se", "4a", 0.1628, 0.0894, 0.125], ["F", "4a", 0.0266, 0.801, 0.1902], ["F", "4a", 0.0601, 0.9328, 0.72], ["F", "4a", 0.1417, 0.6502, 0.5603], ["F", "4a", 0.1822, 0.0932, 0.5225]], "relaxed_in": "r²SCAN+rVV10", "starting_structure": "a calculated one from the Materials Project"}, "values": {"band_gap_eV": 6.11, "gap_type": "indirect", "valence_top_at": "Γ", "conduction_bottom_at": "near k = (0, 0.33, 0)", "least_direct_gap_eV": 6.21, "least_direct_gap_at": "near k = (0, 0.14, 0)", "band_gap_with_spin_orbit_eV": 6.07}, "ground_state": {"method": "r²SCAN+rVV10", "program": "dft", "energy_above_hull_meV_per_atom": 0, "band_gap_eV": 4.98, "magnetic_order": "none"}, "notes_on_the_results": {"notes": ["The gap with spin–orbit coupling is HSE06's, less the 0.04 eV that the coupling takes from the gap in r²SCAN on this structure."]}, "run_times": {"this_property": ["HSE06 single point with band energies (20 atoms, 18 k-points, bands at 8 k-points): 22 s on 16 vCPUs (Intel Xeon 6975P-C).", "r²SCAN single point, 2 runs (20 atoms): 17 s (40 k-points) and 49 s (144 k-points) on 4 vCPUs (Intel Xeon Platinum 8488C).", "r²SCAN single point with band energies, 2 runs (20 atoms, 40 k-points): 24 s (bands at 11 k-points) and 43 s (bands at 67 k-points) on 4 vCPUs (Intel Xeon).", "r²SCAN single point with band energies (20 atoms, 40 k-points, bands at 6 k-points): 5 s on 16 vCPUs (AMD EPYC).", "r²SCAN single point with band energies (20 atoms, 40 k-points, bands at 6 k-points): 3 s on one H100 GPU.", "r²SCAN+SOC single point with band energies (20 atoms, 40 k-points, with a search for the band edges over many further k-points): 58 s on 16 vCPUs (AMD EPYC).", "Together these used 32 vCPU-minutes and 3 s of an H100.", "Of these, the runs added for a study of the band edges with spin–orbit coupling (methods run: r²SCAN, r²SCAN+SOC) used 26 vCPU-minutes and 3 s of an H100.", "A calculation may also rest on runs that weren't added for it."]}}